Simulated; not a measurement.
{"formula": "CsCu3S2", "space_group": "P-3m1", "property": "surface energy and band edges", "of": {"face": "(1 0 -1 3)", "terminations": ["half a plane of CsCu2, with S at 0.26 Å beneath it as cut", "half a plane of CsCu2, with S at 0.26 Å beneath it as cut"]}, "method": {"name": "r²SCAN+rVV10 on a slab, with HSE06 for the band edges that are marked so", "program": "dft", "known_error": "In our tests on ten faces, ionisation energies were on average 0.4 eV off in HSE06 and 0.8 in r²SCAN, and up to 1.1 and 1.7 too low (MgO), and seven faces' affinities 0.3 and 0.4 eV off on average, and up to 0.9 and 1.2; the surface energy is untested."}, "notes": ["The band edges are the crystal's own, and leave out the face's states in the gap, which either side may hold.", "The cut leaves half of one plane on each side, and a face that ends in a whole plane can have very different values.", "The slab's two sides end in the same planes, but their atoms may lie differently, so its energy and stress are their means, and any pair of numbers has one for each.", "The slab is bare and stoichiometric. A learned potential (PET-OMat) chose its cut and starting positions, from which r²SCAN+rVV10 relaxed it, with its middle held. A reconstruction may have been missed.", "The remaining notes are on the crystal's structure and ground state.", "r²SCAN+rVV10 puts Cu's and Ag's filled d levels too high, so such a compound's gap is typically 0.6 to 1.1 eV too narrow, and can close."], "caution": "Some of these results are doubtful; see the notes after them.", "structure": {"cell": {"a": 5.278, "c": 6.517}, "sites": [["Cs", "1a", 0, 0, 0], ["Cu", "3f", 0.5, 0, 0.5], ["S", "2d", "1/3", "2/3", 0.2657]], "relaxed_in": "r²SCAN+rVV10", "starting_structure": "a calculated one from the Materials Project", "slab": {"atoms": 108, "thickness_A": 17.7, "surface_cell": {"a": 10.56, "b": 15.41, "gamma": 80.1}}}, "values": {"mean_surface_energy_J_per_m2": 0.44, "ionisation_energy_eV": [4.52, 4.41], "electron_affinity_eV": [2.88, 2.76], "ionisation_energy_hse06_eV": [5.2, 5.09], "electron_affinity_hse06_eV": [2.61, 2.5], "filled_surface_states_above_valence_top_eV": 0.32, "mean_tensile_surface_stress_averaged_over_directions_N_per_m": 0.4, "outer_atoms_move_out_from_slab_middle_A": [{"Cs": -0.17, "Cu": -0.74}, {"Cs": -0.21, "Cu": {"least": -0.98, "greatest": -0.5}}]}, "ground_state": {"method": "r²SCAN+rVV10", "program": "dft", "energy_above_hull_meV_per_atom": 15, "magnetic_order": "none"}, "notes_on_the_results": {"notes": ["Relaxing forms new Cu–S bonds of 2.14 Å in place of severed ones.", "It moves Cu atoms by up to 2.9 Å, so the values are of a face that has rearranged, and may no longer end as it was cut.", "The cut breaks 8.7 Cs–S (3.50 Å) and 2.5 Cu–S (2.16 Å) bonds per nm², besides 3.7 Cu–Cu (2.64 Å) contacts, for the two new faces together."]}, "run_times": {"this_property": ["The learned potential PET-OMat, first guess at the structure, which DFT may not use (6 atoms): 11 s on 4 vCPUs (AMD EPYC).", "The learned potential PET-OMat, screening and relaxations of candidate slabs, 2 runs (at most 128 atoms): 2.4 min (1 face) and 3.0 min (12 faces) on 16 vCPUs.", "r²SCAN+rVV10 relaxation in a fixed cell, 4 runs (cell with vacuum): from 18 s (24 atoms, 8 k-points, 4 steps) to 4.4 min (72 atoms, 4 k-points, 15 steps) on 16 vCPUs (AMD EPYC), summing to 8.6 min.", "r²SCAN+rVV10 single point, 8 runs: from 12 s (36 atoms, 12 k-points, cell with vacuum) to 9.7 min (108 atoms, 24 k-points, cell with vacuum) on 16 vCPUs (AMD EPYC), summing to 17 min.", "r²SCAN+rVV10 single point, 3 runs: from 11 s (12 atoms, 48 k-points) to 26 s (12 atoms, 52 k-points) on 4 vCPUs (AMD EPYC), summing to 61 s.", "r²SCAN+rVV10 single point with band energies, 2 runs (cell with vacuum): 40 s (36 atoms, 12 k-points, bands at 18 k-points) and 6.2 min (108 atoms, 4 k-points, bands at 14 k-points) on 16 vCPUs (AMD EPYC).", "r²SCAN+rVV10 single point with band energies, 2 runs (6 atoms, bands at 1 k-point): 5 s (72 k-points) and 5 s (4×4×4 k-mesh) on 4 vCPUs (AMD EPYC).", "HSE06 single point (6 atoms, 72 k-points): 7 s on 16 vCPUs (Intel Xeon 6975P-C).", "HSE06 single point, 2 runs (cell with vacuum): 45 s (24 atoms, 6 k-points) and 3.4 min (72 atoms, 2 k-points) on 16 vCPUs (AMD EPYC).", "Together these used 11 vCPU-hours.", "These runs were for 2 cuts of its faces together."]}}